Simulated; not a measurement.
{"formula": "Ni2O(SO4)", "space_group": "C2/m", "property": "lattice thermal conductivity", "of": {"temperature_K": 300}, "method": {"name": "the phonons' Boltzmann equation with three-phonon, four-phonon and isotope scattering but none by spins, and wave-like tunnelling between branches, on forces from r²SCAN+U", "program": "The DFT code, and phono3py 4.13, with our own scripts for the force constants, the four-phonon rates and the isotopes' scattering", "known_error": "In our test of r²SCAN near 300 K on 7 crystals with such strongly damped phonons, it was typically a factor of 1.4 from the measured value, and mostly too low. None of those was a metal or a magnet, or held hydrogen. Our first tests had four-phonon rates from the quartic constants alone. With this record's method, on r²SCAN's or r²SCAN+rVV10's forces from the DFT code, 68 crystals' conductivities near 300 K lay a median of 12% above their measured values, and missed them by a factor of 1.3 on average. Most of those have no molecular ion."}, "notes": ["The crystal is taken as perfectly ordered, and any mixing of its elements on one kind of site, as in a solid solution, would usually lower the conductivity, and greatly if their masses differ widely.", "The conductivity is a mean over directions, for the perfect lattice as it is at 0 K, whether or not that survives to this temperature.", "The force constants were fitted to the forces in 46 randomly displaced supercells, with Born charges found by perturbation theory with PBEsol+U, on the crystal as relaxed in that, with a U of 6.2 eV on Ni.", "The forces are those of the antiferromagnetic state that was calculated, at 0 K. Heat that the spins carry is left out, and so is their scattering of phonons. That scattering would lower the lattice's part, above all where the spins are disordered. In our test at 300 K, MnF₂, MnO and MnTe, and NiO and Fe₂O₃ with a U, came out at 0.7 to 1.4 times their measured conductivities, but Cr₂O₃ at 3.4 times.", "The strongest bonds set the cubic forces' share, which says little of a loosely held atom.", "The carriers' medians are weighted by the heat that each mode carries, and that of the free path needn't be the product of the other two. These medians follow whichever modes still carry the heat, so more scattering can raise them.", "The carriers' speed along a direction is only its part that way, and the figures that name no direction are of the mean.", "Branches are counted from the lowest at each wavevector.", "The phonons' mesh has 490 wavevectors, and a listed mode's share of the heat is that of all its equivalent wavevectors together. The modes nearest Γ also stand for the longer waves that the mesh misses, so their shares, and those of the lowest frequencies, depend on the mesh. The four-phonon rates are sampled at random, so the lifetime and share of a mode that is scattered mostly that way can be far off.", "Tunnelling between branches is in the conductivity, and is left out of the shares of the heat and of the medians.", "An element's sites are numbered in the order in which the structure lists them.", "The heat capacity and the diffusivity too are the vibrations' alone.", "Wavevectors q are in the reciprocal axes of the conventional cell.", "The remaining notes are on the crystal's structure and ground state.", "In our tests on oxides of divalent Mn or Ni, the gap in r²SCAN with a U was mostly too narrow, by up to 1.8 eV.", "r²SCAN+U can choose the wrong magnetic order, or give one to a crystal that really has none."], "caution": "Some of these results are doubtful; see the notes after them.", "values": {"conductivity_W_per_m_K": 1.9, "conductivity_by_axis_W_per_m_K": {"a": 1.9, "b": 2.5, "c": 1.2}, "principal_conductivities_W_per_m_K": [1.2, 2.1, 2.5], "isotopically_pure_conductivity_W_per_m_K": 1.9, "conductivity_in_100_nm_grains_W_per_m_K": 1.6, "conductivity_by_axis_within_one_100_nm_grain_W_per_m_K": {"a": 1.5, "b": 2.2, "c": 0.97}, "frequency_below_which_heat_is_carried_in_100_nm_grains_cm-1": {"50%": 67, "90%": 313}, "percent_of_heat_by_the_lowest_three_branches_in_100_nm_grains": 64, "lattice_thermal_diffusivity_mm2_per_s": 0.83, "isochoric_heat_capacity_MJ_per_m3_K": 2.33, "heat_carriers": {"median_free_path_nm": 12, "median_speed_km_per_s": 3.0, "median_lifetime_ps": 3.0, "percent_of_heat_capacity_that_carries_half_the_heat": 0.62}, "heat_carriers_along_the_best_direction": {"median_speed_km_per_s": 2.2, "median_lifetime_ps": 1.9, "percent_of_heat_capacity_that_carries_half_the_heat": 0.72}, "heat_carriers_along_the_worst_direction": {"median_speed_km_per_s": 2.0, "median_lifetime_ps": 4.9, "percent_of_heat_capacity_that_carries_half_the_heat": 0.26}, "frequency_below_which_heat_is_carried_cm-1": {"50%": 59, "90%": 283}, "percent_of_heat_by_frequency_cm-1": {"0 to 100": 71, "100 to 200": 13, "200 to 300": 7, "300 to 400": 3, "400 to 500": 1, "500 to 600": 2, "over 600": 4}, "percent_of_heat_by_branch": {"1": 21, "2": 27, "3": 22, "4": 1, "5": 2, "6": 2, "7 to 48": 25}, "modes_that_carry_the_most_heat": [{"branch": 2, "at": "q = (0, 0, 1/7)", "equivalent_wavevectors": 2, "frequency_cm-1": 19, "speed_km_per_s": 3.0, "lifetime_ps": 66, "percent_of_heat": 5.7}, {"branch": 3, "at": "q = (0, 1/7, 0)", "equivalent_wavevectors": 2, "frequency_cm-1": 57, "speed_km_per_s": 7.2, "lifetime_ps": 8.7, "percent_of_heat": 4.7}, {"branch": 3, "at": "q = (0, 1/7, 1/7)", "equivalent_wavevectors": 4, "frequency_cm-1": 67, "speed_km_per_s": 6.5, "lifetime_ps": 4.7, "percent_of_heat": 3.4}, {"branch": 3, "at": "q = (1/5, 0, −1/7)", "equivalent_wavevectors": 2, "frequency_cm-1": 39, "speed_km_per_s": 5.0, "lifetime_ps": 12, "percent_of_heat": 3.0}, {"branch": 2, "at": "q = (1/5, 1/7, −1/7)", "equivalent_wavevectors": 4, "frequency_cm-1": 40, "speed_km_per_s": 3.7, "lifetime_ps": 12, "percent_of_heat": 2.8}, {"branch": 3, "at": "q = (0, 0, 1/7)", "equivalent_wavevectors": 2, "frequency_cm-1": 45, "speed_km_per_s": 6.4, "lifetime_ps": 5.8, "percent_of_heat": 2.2}, {"branch": 2, "at": "q = (0, 1/7, 0)", "equivalent_wavevectors": 2, "frequency_cm-1": 27, "speed_km_per_s": 3.6, "lifetime_ps": 14, "percent_of_heat": 1.9}, {"branch": 3, "at": "q = (1/5, 1/7, −1/7)", "equivalent_wavevectors": 4, "frequency_cm-1": 63, "speed_km_per_s": 6.5, "lifetime_ps": 2.6, "percent_of_heat": 1.9}], "heat_capacity_weighted_anharmonic_linewidth_percent_of_frequency": 4.9, "cubic_forces_at_classical_thermal_displacements_percent_of_harmonic": 14, "four_phonon_percent_of_heat_carrying_phonons_scattering": 26, "tunnelling_percent_of_conductivity": 19}, "structure": {"cell": {"a": 9.382, "b": 6.318, "c": 7.553, "beta": 119.96}, "sites": [["Ni", "4e", 0.25, 0.25, 0], ["Ni", "4i", 0.0617, 0, 0.217], ["S", "4i", 0.386, 0, 0.7012], ["O", "4i", 0.1545, 0, 0.0391], ["O", "4i", 0.2799, 0, 0.4807], ["O", "4i", 0.2894, 0, 0.8085], ["O", "8j", -0.0044, 0.3103, 0.7651]], "relaxed_in": "r²SCAN+U (U = 2.4 eV on Ni)", "starting_structure": "a calculated one from the Open Quantum Materials Database"}, "ground_state": {"method": "r²SCAN+U", "program": "dft", "energy_above_hull_meV_per_atom": 68, "magnetic_order": "antiferromagnetic"}, "notes_on_the_results": {"notes": ["The isotopes' scattering is by Tamura's formula, with each atom's density of modes from our own sum over 20,833 wavevectors, in place of phono3py's widths.", "The four-phonon rates are our own sum of the golden rule. Beside the quartic constants, their amplitude has the cubic ones in second order, which cancel much of the quartic term where stiff bonds swing.", "Resonances, which the three-phonon rates already count, are subtracted from the four-phonon ones, and a rate that then falls below zero is set to zero.", "The direction of the lowest principal value lies 2° from c.", "The mean conductivity may not be converged, since in the relaxation-time approximation it changes by 11% between a coarser mesh of phonons and this one.", "The conductivity would be 40% higher without four-phonon scattering, and unchanged in the relaxation-time approximation.", "Our own correction for the longest sound waves, which phono3py's mesh samples poorly, gives 14% of the conductivity.", "The grains' walls are taken to scatter every phonon. The conductivity in grains includes 0.36 W/(m K) of tunnelling, which was calculated again with the walls' scattering added to the modes' widths. The values by axis within one grain include tunnelling.", "Tunnelling isn't calculated again for the mean values without four-phonon scattering and with one isotope of each element, but is held at 0.36 W/(m K).", "By the fitted force constants, the lowest optical mode at Γ is 87 cm⁻¹, with 93% of its kinetic energy on Ni (86% on Ni1); and the lowest mode of the waves that double the cell, at the zone-boundary point q = (1, 0, 0), is 41 cm⁻¹, with 49% of its kinetic energy on Ni (30% on Ni1 and 19% on Ni2) and 44% on O (24% on O2). A mode can be low because its atoms are heavy, so these shares needn't show which atom is held most loosely.", "At 300 K its phonons are strongly damped. Heat then also shifts their frequencies, which is left out, and can change the value by a third or more.", "A separate calculation of its harmonic spectrum, by frozen waves, found no imaginary mode at its own wavevectors."]}, "run_times": {"this_property": ["Drawing of randomly displaced supercells: 3 s on 4 vCPUs (AMD EPYC).", "r²SCAN+U single point, 50 runs (spin-polarised): from 18 s (96 atoms, 2 k-points) to 2.1 min (160 atoms, 6 k-points) on 16 vCPUs (AMD EPYC), summing to 44 min.", "PBEsol+U single point (32 atoms, 30 k-points, spin-polarised): 32 s on 4 vCPUs (AMD EPYC).", "PBEsol+U single point (32 atoms, 96 k-points, spin-polarised): 20 s on 16 vCPUs (AMD EPYC).", "PBEsol+U relaxation (32 atoms, 30 k-points, spin-polarised, 6 steps): 23 s on 16 vCPUs (AMD EPYC).", "PBEsol+U single point with band energies, 2 runs (32 atoms, 96 k-points, spin-polarised): 29 s (bands at 21 k-points) and 39 s (bands at 73 k-points) on 16 vCPUs (AMD EPYC).", "PBEsol+U DFPT permittivity and Born charges with their ground state (32 atoms, 42 k-points, further k-points of its own for the field's response, spin-polarised): 89 s on 16 vCPUs (AMD EPYC).", "phono3py and our own script, phonon Boltzmann transport with three-phonon scattering and randomly sampled four-phonon processes, after a fit of force constants to given forces (16 atoms, 490 three-phonon q-points): 17 min on 16 vCPUs (AMD EPYC).", "Together these used 17 vCPU-hours."]}}